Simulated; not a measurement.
{"formula": "LaCo3Zn2", "space_group": "P6/mmm", "property": "plasma frequency and Fermi velocity", "method": {"name": "r²SCAN", "program": "The DFT code and BoltzTraP2 26.3.1", "known_error": "In our tests on 28 metals, its plasma frequencies missed the measured ones by 13% in the median and were mostly too high, most of all in the magnets Fe and FeSn, at 1.7 and 2.6 times the measured."}, "notes": ["BoltzTraP2 interpolated the bands from 444 irreducible k-points. The sums over the Fermi surface are at 300 K, without spin–orbit coupling. The plasma frequency is Drude's, unscreened. All electrons are taken to have one mean free path λ, which isn't calculated. Correlations that make electrons heavier are left out.", "These are the figures of the magnetic order that is given, and can change much with that order.", "The remaining notes are on the crystal's structure and ground state.", "r²SCAN puts the magnetic metals Cr, Fe and Co too low in energy beside many of their compounds, so one that has been made can seem unstable, most of all where that element is among its competing phases.", "r²SCAN can give a metal moments that are too large, or that the real one lacks, and can choose the wrong order."], "structure": {"cell": {"a": 5.128, "c": 4.139}, "sites": [["La", "1a", 0, 0, 0], ["Co", "3g", 0.5, 0, 0.5], ["Zn", "2c", "1/3", "2/3", 0]], "relaxed_in": "r²SCAN", "starting_structure": "a calculated one from the Alexandria database"}, "values": {"plasma_frequency_eV": 4.45, "rms_fermi_velocity_1e5_m_per_s": 5.49, "resistivity_times_mean_free_path_1e-16_ohm_m2": 14.6, "lowest_plasma_frequency_eV": 3.61, "highest_plasma_frequency_eV": 5.77, "resistivity_times_mean_free_path_along_best_axis_1e-16_ohm_m2": 9.82, "resistivity_times_mean_free_path_along_worst_axis_1e-16_ohm_m2": 19.3, "spin_polarisation_of_current_percent": 38}, "ground_state": {"method": "r²SCAN", "program": "dft", "energy_above_hull_meV_per_atom": 99, "magnetic_order": "ferromagnetic"}, "notes_on_the_results": {"notes": ["The plasma frequency is 3.61 eV in the ab plane and 5.77 along c, with a root mean square of 4.45.", "The resistivity times λ is 19.3 × 10⁻¹⁶ Ω m² in the ab plane and 9.82 along c, with a harmonic mean of 14.6.", "The mean plasma frequency is 3.70 eV for the majority spin and 2.47 eV for the minority spin, which add in squares. In these sums the two spins have 0.21 and 0.19 states per eV and atom, with root-mean-square velocities of 6.27 and 4.44 × 10⁵ m/s. With one relaxation time, the current's spin polarisation is 38%, in favour of the majority spin."]}, "run_times": {"this_property": ["r²SCAN single point with band energies (6 atoms, 1,200 k-points, bands at 72 k-points, spin-polarised): 18 s on 4 vCPUs (AMD EPYC).", "r²SCAN single point with band energies, 4 runs (6 atoms, 1,200 k-points, spin-polarised): from 8 s (bands at 189 k-points) to 27 s (bands at 320 k-points) on 16 vCPUs, summing to 74 s.", "BoltzTraP2, band interpolation and Boltzmann transport, 3 runs (6 atoms, 12 bands): from 11 s (72 irreducible k-points) to 13 s (444 irreducible k-points) on 4 vCPUs (Intel Xeon), summing to 35 s.", "Together these used 23 vCPU-minutes."]}}